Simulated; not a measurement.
{"formula": "SrIn2Al2", "space_group": "I4/mmm", "property": "optical response and colour of a metal", "method": {"name": "r²SCAN", "program": "dft", "known_error": "In our tests on 21 metals, its reflectance near 633 nm missed the measured one by 4 percentage points in the median, but by 19 to 28 in copper, TiN and AuAl₂, and in an earlier test by 38 in VN."}, "notes": ["The spectrum is that of independent particles, without local fields or spin–orbit coupling. The free electrons' damping isn't calculated, but taken as 0.1 eV. The transitions between bands are smeared by 0.1 eV, and their lifetimes, which would smooth peaks and dips, are left out.", "A reflectance is a flat surface's at normal incidence, and the colour is that of its mirror reflection in daylight. They and ε are means over polarisations. The film is free-standing and has that mean ε, and the sunlight is AM1.5G. The sphere is far smaller than the wavelength, and a value for a range is a mean over photon energy.", "The lowest plasmon is taken as the first energy at which ε₁ rises through zero with an ε₂ under 2, or under 5 if that zero is sharp. The strongest peak of energy loss can lie far higher. Over 8 eV ε₁ often grazes zero, so the plasmon can be many eV wide, and another zero could have counted. Its energy hasn't been tested against measurement."], "values": {"unscreened_plasma_energy_of_free_electrons_eV": 4.44, "least_unscreened_plasma_energy_over_polarisations_eV": 2.67, "polarisation_of_plasmon_and_onset": "across c", "lowest_plasmon_eV": 11.62, "interband_onset_eV": null, "reflectance_percent": {"450 nm": 70, "550 nm": 61, "633 nm": 60, "650 nm": 60}, "permittivity_at_633_nm": {"ε1": 0.57, "ε2": 30}, "interband_ε2": {"0.5 eV": 33, "0.75 eV": 22, "1 eV": 18, "1.25 eV": 22, "1.5 eV": 31, "2 eV": 29, "3 eV": 17, "5 eV": 3.7}, "colour_CIELAB": {"L*": 82, "a*": 3, "b*": -6, "C*": 7}, "sunlight_absorbed_by_an_opaque_piece_percent": 37, "daylight_through_a_10_nm_film_percent": 14, "width_of_hyperbolic_range_eV": 0.24, "absorption_of_a_small_sphere_in_water_um2_per_um3": {"400 to 700 nm": 9.1, "700 to 1350 nm": 4.3}, "mean_interband_ε2_from_800_to_2500_nm": 23}, "structure": {"cell": {"a": 4.73, "c": 11.386}, "sites": [["Sr", "2a", 0, 0, 0], ["In", "4d", 0, 0.5, 0.25], ["Al", "4e", 0, 0, 0.3874]], "relaxed_in": "r²SCAN", "starting_structure": "a calculated one from the Alexandria database"}, "ground_state": {"method": "r²SCAN", "program": "dft", "energy_above_hull_meV_per_atom": 51, "magnetic_order": "none"}, "notes_on_the_results": {"notes": ["The free electrons' plasma energy is 4.44 eV (5.1 across c and 2.7 along c). The plasmon is given for light polarised across c, where the crystal conducts best. That polarisation's ε₁ first rises through zero at 1.34 eV, but with an ε₂ of 21 that is too damped to count as a plasmon. The lowest zero that is sharp, or has little loss, is the plasmon at 11.62 eV.", "Up to 8 eV, the mean ε₂ of the transitions between bands has a local peak of 32 at 1.6 eV. For light polarised across c, the ε₂ of the transitions between bands is already over 1 at 0.3 eV, the lowest energy that is looked at, so no onset is given. A clear window, in which it stays under 1 just above the plasmon, is looked for only where the plasmon lies under 5 eV.", "At 633 nm, by axis, ε is −2.5 + 29i across c and 6.7 + 33i along c. Depending on the polarisation, it reflects 61% across c and 59% along c, a contrast of 2 points.", "The absorption of a small sphere of it in water has no strong, clear peak between 0.5 and 5 eV, but rises to 110 μm² per μm³ by 5 eV. The sphere's plasmon needs ε₁ near −3.5 and a small ε₂.", "From 0.65 eV to 0.89 eV the crystal is hyperbolic: ε₁ is negative for one polarisation and positive for another, and in both larger in size than ε₂. The loss matters least at 0.72 eV, where ε is −52 + 37i across c and 15 + 10i along c. Its lower end is set by the positive ε₁, and just beyond it ε is 11 + 11i along c. Its upper end is set by the negative ε₁, and just beyond it ε is −26 + 26i across c."]}, "run_times": {"this_property": ["r²SCAN single point with independent-particle optics (5 atoms, 512 k-points, 63 bands, k·p interpolation between the k-points): 41 s on 4 vCPUs (AMD EPYC)."]}}